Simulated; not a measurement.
{"formula": "Co2MnS4", "space_group": "Imma", "property": "magnetic moments under pressure", "method": {"name": "r²SCAN, from cells of slightly less and more volume with the shape and atoms relaxed, at 0 K", "program": "dft", "known_error": "In our tests of r²SCAN on three strongly magnetic metals, the net moment's fall with pressure was within 12% of the measured one in two of them, but three times too small in YFe₂, and in 29 crystals whose d ln m/d ln V was 1 or more, another meta-GGA found no magnetic order in half, and typically differed by a factor of two in the rest."}, "notes": ["The remaining notes are on the crystal's structure and ground state.", "Without a U, r²SCAN can turn an insulating sulfide or selenide with moments into a metal, as r²SCAN did GaV₄S₈ in our tests, though most such metals had no gap in HSE06 either.", "r²SCAN can give a metal moments that are too large, or that the real one lacks, and can choose the wrong order."], "values": {"log_moment_slope_with_log_volume": 0.84, "hydrostatic_bulk_modulus_GPa": 86.1}, "structure": {"cell": {"a": 6.788, "b": 6.835, "c": 9.631}, "sites": [["Co", "4a", 0, 0, 0], ["Co", "4e", 0, 0.25, 0.6269], ["Mn", "4c", 0.25, 0.25, 0.25], ["S", "8h", 0, 0.0087, 0.2367], ["S", "8i", 0.2253, 0.25, 0.0033]], "relaxed_in": "r²SCAN", "starting_structure": "a calculated one from the Alexandria database"}, "ground_state": {"method": "r²SCAN", "program": "dft", "energy_above_hull_meV_per_atom": 35, "magnetic_order": "ferrimagnetic"}, "notes_on_the_results": {"notes": ["With 2% less and more volume (steps of 0.02 in ln V), and the shape and atoms relaxed, in the same magnetic order, the pressure changes by +1.79 and −1.66 GPa, which is a bulk modulus of 86.1 GPa. Each 1% of volume changes a by 0.35%, b by 0.31% and c by 0.34%.", "The integral of the spin density's size, which is 0.94 μB per atom, changes by −1.77% when squeezed and by +1.60% when stretched, so d ln m/d ln V is 0.84. The net moment changes by +0.003 and 0.000 μB per formula unit.", "The remaining notes are on the crystal's structure and ground state.", "Another structure of this formula, one built by analogy with a form of NiCo₂S₄, in space group Fd-3m, lies 23 meV per atom below the crystal."]}, "run_times": {"this_property": ["r²SCAN relaxation in a fixed cell, 6 runs (14 atoms, 400 k-points, spin-polarised): from 15 s (2 steps) to 1.7 min (4 steps) on 16 vCPUs, summing to 5.3 min."]}}